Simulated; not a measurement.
{"step": "SiH2N(CH3)2* → SiHN(CH3)2* + H*", "face": "CsCl-type RuSi(110)", "about": "Part of a network of reactions for the thermal atomic layer deposition of RuSi on itself. The slab was cut from the crystal at rev-vdW-DF2's lattice (a = 2.931 Å), and is 6.3 Å thick, with its lowest 50% of atoms held and Ru and Si outermost. In rev-vdW-DF2 it had the lowest surface energy of 8 endings of 5 low-index faces that aren't polar, each in its smallest cell, at chemical potentials midway between those of the film's equilibria with its two neighbouring solids. In rev-vdW-DF2's tests of this slab with Cl, CO and an adatom, a finer k-mesh than the energies' moved an energy of adsorption by up to 0.03 eV (1.5%), a wider cell (where the site was the same) by 0.02 eV (1.1%), and more held layers by 0.04 eV (2.2%), where the percentages are of those energies' mean size. The film is taken to be this form of the crystal, though it may grow in another, or be amorphous.", "method": "Plane-wave PAW DFT in our DFT code. rev-vdW-DF2 made the structures and vibrations, from starts that learned potentials proposed, and r²SCAN+rVV10, optB88-vdW and RPBE are single points on those structures. optB88-vdW is close kin to rev-vdW-DF2, so their agreement shows little, and RPBE has no dispersion, so it binds large fragments too weakly. A star marks what is adsorbed. Each fragment is alone in its cell on a clean face, where a film that grows is crowded and rough. Energies are electronic, with no zero-point energy unless they say so. The slab is Ru32Si32, with its lowest 32 atoms held, in a cell of 0.97 nm² by 25 Å, with a dipole correction. Its k-mesh is 2×2 shifted for structures and 3×3 for energies, which are extrapolated from a Gaussian smearing of 0.2 eV. Each energy had a search for lower electronic states. rev-vdW-DF2's also tested for a magnet, and the other methods have spin only where it found one. Wavenumbers are with the slab held still, so by the reduced mass the stretch of a bond to one of its atoms is too low, by up to about half where that atom is much the lighter. Reactants and products are each at their lowest found, and apart, from runs that aren't among those timed here. Atoms count as bonded within 1.22 times the sum of their covalent radii plus 0.1 Å, and hollows of different stacking aren't told apart.", "search": "The learned potential PET-MAD began 18 scans and 40 guesses with the bonds half made, and refined the lowest, which it also tried at 24 other places. Another learned potential climbed from 32 copies of the lowest tops. DFT tried 3 of the lowest paths, and a lower one may exist. Moves between sites and conformers are taken to be faster than the step. One calculator jumped between all these structures, which is the likely cause of any warning on its trajectory's energy.", "known_errors": ["Against 15 barriers of small molecules on Ru, Rh, Ir and NiAl, derived from measurements (three are those of functionals that match molecular beams, one of them RPBE), the mean absolute error was 0.41 eV (46% of the mean size) in rev-vdW-DF2, 0.50 (55%) in r²SCAN+rVV10, 0.35 (39%) in optB88-vdW and 0.16 (18%) in RPBE. On average rev-vdW-DF2 put the 7 from the gas 0.56 eV (77%) too low, the 5 splittings on the surface 0.29 eV (31%) too low and the 3 recombinations 0.28 eV (22%) too high. In rev-vdW-DF2, 29 differences between them of over 0.2 eV (0.87 on average) were 58% off, and 86% had the right sign. So rev-vdW-DF2 missed our pass mark (0.2 eV and 25%, with differences under 50% off and 85% right in sign). RPBE met it. Trends between faces are barely tested. No measured case had a halogen, a precursor or a large ligand, or was on Mo or a silicide.", "A random 162 steps were searched again on PET-MAD alone, about three times as hard and from another seed. In rev-vdW-DF2 its top was over 0.1 eV lower (about 14% of a typical barrier) in 24, and that much higher in 11. Only 10 of the lower ones were converged saddles that lead to the products, and those were at most 0.5 eV lower.", "As a test of the program alone, VASP made r²SCAN+rVV10 single points on the same structures for 1099 steps of smaller fragments without spin. Its barriers differed from our DFT code's by a mean 0.004 eV (0.6% of their mean size), and by at most 0.03."], "outcome": "The top is a saddle that was converged on DFT's forces, with a negative curvature along its mode. DFT relaxations from its two sides gave the structures before and after it. Those could stop at 0.05 eV/Å, so either may be a shelf and no true minimum.", "top_above_the_reactants_eV": {"rev-vdW-DF2": 0.48, "r²SCAN+rVV10": 0.59, "optB88-vdW": 0.49, "RPBE": 0.51, "range": "0.11 eV, 21% of their mean size (0.11 eV without RPBE)"}, "reaction_energy_eV": {"rev-vdW-DF2": 0.17, "r²SCAN+rVV10": 0.23, "optB88-vdW": 0.16, "RPBE": 0.18, "range": "0.07 eV, 38% of their mean size (0.07 eV without RPBE)", "signs": "agree"}, "rates": {"about": "By transition-state theory, at kT/h over the highest in free energy of the top and the two sides, with no tunnelling, diffusion or count of equivalent paths. Where two fragments meet, a constant is per site, and is to be multiplied by both coverages. The adsorbate's atoms vibrate harmonically on a rigid slab, with imaginary modes and those under 50 cm⁻¹ raised to that, which understates the entropy of what is loosely bound.", "°C": [200, 300, 400], "forward": {"rev-vdW-DF2_zero_point_change_to_the_top_eV": -0.09, "rev-vdW-DF2_prefactor_over_the_top_at_300_°C_per_s": "2.2e+13", "log10_rate_constant_per_s": {"rev-vdW-DF2": [9.1, 10.0, 10.5], "r²SCAN+rVV10": [8.0, 9.0, 9.7], "optB88-vdW": [9.0, 9.9, 10.5], "RPBE": [8.8, 9.7, 10.3], "range": [1.1, 1.0, 0.8], "range_without_RPBE": [1.1, 1.0, 0.8]}}, "backward": {"rev-vdW-DF2_zero_point_change_to_the_top_eV": -0.05, "rev-vdW-DF2_prefactor_over_the_top_at_300_°C_per_s": "9.5e+12", "log10_rate_constant_per_s": {"rev-vdW-DF2": [10.1, 10.6, 11.0], "r²SCAN+rVV10": [9.6, 10.2, 10.7], "optB88-vdW": [9.9, 10.4, 10.9], "RPBE": [9.8, 10.4, 10.8], "range": [0.5, 0.4, 0.3], "range_without_RPBE": [0.5, 0.4, 0.3]}}}, "in_rev-vdW-DF2": {"apart": {"SiH2N(CH3)2*": "N to 1 Si; Si to 2 Ru and 1 Si; H to 1 Ru", "SiHN(CH3)2*": "N to 1 Si; Si to 2 Ru and 2 Si", "H*": "H to 1 Ru"}, "along_the_path": {"before": {"eV_against_the_top_on_the_structures_mesh": -0.46, "parting_Si10–H11_Å": 1.74, "bonded": "N to 1 Si; Si to 2 Ru and 1 Si; H to 1 Ru"}, "top": {"eV_against_the_top_on_the_structures_mesh": 0.0, "parting_Si10–H11_Å": 3.47, "bonded": "N to 1 Si; Si to 2 Ru and 2 Si; H to 1 Ru"}, "after": {"eV_against_the_top_on_the_structures_mesh": -0.23, "parting_Si10–H11_Å": 4.49, "bonded": "N to 1 Si; Si to 2 Ru and 2 Si; H to 1 Ru"}}, "at_the_top": {"bonds_to_the_slab_Å": {"N5–Si(s)": [2.0], "Si10–Ru(s)": [2.37, 2.41], "Si10–Si(s)": [2.6, 2.88], "H11–Ru(s)": [1.69]}, "own_bonds_Å": {"C1–N5": 1.48, "N5–C6": 1.48, "N5–Si10": 1.88, "Si10–H12": 1.51}, "bader_charge_e": -0.09, "bader_charges_e": {"C1": 0.29, "N5": -1.5, "C6": 0.28, "Si10": 1.51}, "work_function_eV": {"clean": 5.14, "with_it": 4.17}, "d_band_centre_of_the_bonded_atoms_when_clean_eV": -1.33, "largest_move_of_a_slab_atom_Å": 0.51, "wavenumbers_cm-1": "495i 93 110 149 198 211 232 234 254 307 316 370 441 469 538 745 884 1007 1071 1101 1144 1202 1377 1405 1417 1428 1437 1447 1579 2056 2917 2921 2986 2988 3024 3026", "structure_Å": "C1 0.00 0.00 3.18; H2 -0.31 0.19 4.22; H3 0.25 0.95 2.69; H4 0.89 -0.65 3.17; N5 -1.10 -0.67 2.45; C6 -1.50 -1.89 3.18; H7 -2.36 -2.36 2.69; H8 -0.66 -2.61 3.19; H9 -1.77 -1.63 4.22; Si10 -2.51 0.44 1.87; H11 -4.67 -2.21 1.25; H12 -3.19 0.84 3.15; Si(s) -0.80 -0.95 0.50; Si(s) -4.33 1.57 -0.07; Ru(s) -1.71 1.55 -0.07; Ru(s) -3.35 -0.81 -0.03; Ru(s) -5.05 -3.15 -0.10"}}, "run_times": ["a search for a fragment's poses with the learned potential PET-MAD (76 atoms): 305 s on 16 vCPUs (AMD EPYC).", "a search for a step's saddles with the learned potential PET-MAD (76 atoms): 962 s on 16 vCPUs (AMD EPYC).", "rev-vdW-DF2 search for a saddle and its ends in our DFT code, with the learned potential PET-MAD choosing the steps, 2 runs (76 atoms): 277 to 1,001 s each on 16 vCPUs (AMD EPYC).", "rev-vdW-DF2 relaxation of a slab in our DFT code (64 atoms): 22 s on 16 vCPUs (AMD EPYC).", "rev-vdW-DF2 single point on a slab in our DFT code, with a search for lower electronic states, 3 runs (64 to 76 atoms): 13 to 289 s each on 16 vCPUs (AMD EPYC, Intel Xeon).", "r²SCAN+rVV10 single point on a slab in our DFT code, with a search for lower electronic states, 2 runs (64 to 76 atoms): 79 to 191 s each on 16 vCPUs (AMD EPYC, Intel Xeon).", "optB88-vdW single point on a slab in our DFT code, with a search for lower electronic states, 2 runs (64 to 76 atoms): 22 to 35 s each on 16 vCPUs (AMD EPYC).", "RPBE single point on a slab in our DFT code, with a search for lower electronic states, 2 runs (64 to 76 atoms): 19 to 72 s each on 16 vCPUs (AMD EPYC, Intel Xeon).", "searches for saddles and their ends with a learned potential, and not DFT (76 atoms): 16 s on one shared H100.", "rev-vdW-DF2 force constants of an adsorbate by finite differences in our DFT code, 2 runs (76 atoms): 320 to 380 s each on 16 vCPUs (AMD EPYC)."]}